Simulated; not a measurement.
{"material": "amorphous SiO₂/largely crystalline HfO₂ with an oxide layer of 75% Ca and 25% W", "family": "dipole layers between amorphous silica and largely crystalline hafnia", "design": {"dopant": "W", "codopant": "Ca", "share": 75}, "added_cations_1e14_per_cm2": {"Ca": 5.44, "W": 1.81}, "method": "Learned potentials made this structure. NEP89 quenched the two films, and PET-MAD relaxed them, and then, with every mass set to 25 u, melted the middle of the stack at 5000 K, held it at 3200 K for 4.5 ps, cooled it to 1400 K in 9 ps and then to 100 K, and relaxed it. r²SCAN at 500 eV (PAW, Γ point, dipole correction) then relaxed it for up to 12 steps, towards 0.12 eV/Å. Atoms tagged 0 stayed where the potentials put them, and those tagged 2 moved as one body. The undoped stacks' and crystalline oxides' values were calculated beforehand in the DFT code, with the same PAW files. A threshold shift is the vacuum step of a blank, which is the same stack with a layer of HfO₂, less this stack's.", "check_against_measurements": "This method missed its check: for six elements, differences between mean shifts were 0.32 V off, where 0.25 was allowed and predicting no change gives 0.44. That supports a large change's direction, and not its size. The other quantities are unchecked. No measured shift was compared for Ca. No measured shift was compared for W.", "limits": "There is no silicon channel, gate metal or fixed charge, and the layer was put at the interface by hand. The potentials have no explicit long-range electrostatics. PET-MAD's energies favour large dipoles more than r²SCAN's do, so it probably exaggerates differences between layers. The slab's free faces can set its gap. The melt's height is fixed by an assumed volume for each oxide, which the added thickness mostly repeats.", "note": "This is one small glass. Its step scatters from glass to glass by 0.6 to 1.2 V, depending on the layer, so only the mean of many is a prediction. A state's shares are as the DFT code divides it among the atoms, and another division would give other shares.", "zero_of_the_shifts": "The blank only adds HfO₂ to HfO₂, which should shift nothing, yet its vacuum step lies 0.26 ± 0.05 V from that of the stack with no layer, for an unknown cause. So the zero of these shifts is unsure by about that much, and those from the blank were mostly more negative than the measured ones.", "threshold_shift_of_all_cells_V": {"mean": -0.67, "standard_error": 0.084, "cells": 128, "mean_from_the_stack_with_no_layer": -0.406}, "r2SCAN": {"vacuum_step_hafnia_less_silica_eV": -0.43, "slab_gap_eV": 4.255, "highest_filled_state_shares": {"Si": 0.02, "O": 0.95, "Hf": 0.01, "W": 0.01, "Ca": 0.01}, "lowest_empty_state_shares": {"Si": 0.0, "O": 0.45, "Hf": 0.55, "W": 0.0, "Ca": 0.0}, "threshold_shift_V": -1.11, "largest_force_left_eV_per_angstrom": 0.113, "dopants": {"Ca": {"effective_coordination_number": 4.73, "oxygen_bond_angstrom": 2.327, "share_of_its_oxygens_on_Si": 0.56, "share_of_its_oxygens_on_Hf": 0.36}, "W": {"effective_coordination_number": 4.1, "oxygen_bond_angstrom": 1.8, "share_of_its_oxygens_on_Si": 0.0, "share_of_its_oxygens_on_Hf": 0.33}}, "Si_O_Si_bridges": 40, "oxygens_on_one_Si": 16, "O_O_bonds": 0}, "structure_from_the_learned_potentials": {"cell_angstrom": [10.5, 10.5, 30.0], "elements": "Si O Si O O O O Si Si Si O Si Si O O O O O Si O O O Si Si O O Si O O Si Si O Si O O O O O Si O O Si O O O O O Si Si O O O O Si Si O O O O O O Si Si O O O O Si O Si O O O Hf Hf O Hf Hf O Hf Hf O O O O O O O O O Hf Hf Hf O O O O O O O Hf Hf Hf Hf O O O O Hf O O O Hf O O Hf O O O O O Hf O O O O O Hf O O O O Hf O Hf Hf Hf Hf O O O O O Hf O O O W O O Ca Ca Ca O O O O O Ca Ca O O W Ca", "tags": "11111001000011011001110101010110000100111000010100101100000111001011101122211121121121111122211112121112121211111212221211212212111211111211122111111111111111111111", "positions_angstrom": [[6.506, 6.781, 10.017], [6.966, 7.169, 15.792], [1.473, 4.097, 10.834], [3.518, 7.931, 13.062], [7.138, 0.767, 9.773], [4.228, 0.771, 6.276], [3.615, 0.023, 8.63], [0.698, 6.881, 10.231], [8.544, 1.323, 6.392], [1.654, 8.799, 6.896], [7.317, 7.693, 6.373], [6.32, 3.353, 6.428], [9.967, 9.681, 11.566], [7.361, 3.429, 10.118], [10.498, 6.438, 8.817], [7.384, 5.891, 11.137], [10.439, 8.072, 11.157], [3.289, 8.769, 6.727], [4.272, 9.977, 7.245], [8.605, 9.692, 12.41], [1.955, 8.396, 15.231], [0.579, 0.077, 12.336], [1.027, 1.058, 6.107], [6.372, 2.283, 9.5], [3.034, 5.487, 8.293], [5.054, 2.024, 10.339], [7.544, 6.204, 7.015], [2.306, 7.127, 10.142], [8.376, 9.32, 8.256], [7.479, 4.269, 11.504], [9.218, 2.615, 17.561], [3.107, 3.1, 7.402], [0.102, 6.146, 7.237], [7.594, 2.522, 5.843], [7.888, 10.376, 5.976], [1.251, 2.819, 11.823], [9.104, 5.886, 6.708], [1.35, 9.315, 8.437], [5.579, 9.264, 17.473], [9.741, 10.46, 10.167], [0.51, 5.456, 11.1], [2.081, 4.222, 7.937], [1.308, 1.248, 7.712], [0.946, 4.78, 6.93], [2.177, 1.953, 5.329], [3.041, 0.946, 12.621], [8.712, 1.345, 8.036], [7.44, 0.079, 13.302], [7.343, 9.203, 6.976], [6.665, 4.953, 6.435], [8.837, 4.104, 12.381], [1.139, 9.95, 5.849], [5.975, 0.173, 12.628], [3.404, 5.91, 9.842], [8.544, 0.18, 9.16], [5.803, 9.532, 7.368], [6.145, 2.661, 7.906], [0.892, 7.412, 6.587], [7.179, 6.339, 8.594], [6.309, 4.305, 15.233], [1.295, 3.695, 9.274], [1.695, 1.187, 11.843], [2.012, 0.276, 8.824], [4.918, 3.121, 5.591], [2.995, 4.711, 10.909], [10.025, 1.533, 5.747], [1.86, 0.842, 10.27], [7.667, 8.655, 15.788], [4.943, 6.225, 10.017], [3.613, 2.255, 6.102], [6.476, 8.314, 10.328], [3.944, 6.299, 15.372], [2.072, 9.638, 22.822], [9.078, 7.966, 23.953], [0.338, 5.53, 22.344], [1.718, 7.159, 18.441], [9.186, 2.635, 21.808], [0.548, 5.452, 18.609], [9.087, 4.54, 22.85], [3.907, 3.68, 18.85], [5.518, 7.297, 20.001], [7.328, 6.721, 24.08], [5.371, 5.156, 18.716], [7.027, 0.946, 21.439], [5.576, 1.574, 23.527], [9.037, 1.544, 20.131], [7.219, 8.75, 20.17], [7.421, 5.162, 17.397], [2.057, 4.273, 18.863], [4.591, 9.531, 16.303], [3.819, 0.239, 23.36], [7.32, 0.238, 23.371], [5.575, 7.975, 23.946], [5.655, 2.726, 19.653], [3.811, 3.633, 21.201], [7.7, 2.169, 18.089], [1.947, 9.889, 18.81], [3.83, 9.161, 24.663], [9.394, 3.982, 18.56], [9.078, 1.57, 23.543], [0.32, 0.54, 19.594], [7.177, 4.098, 19.113], [3.603, 0.347, 19.455], [3.838, 5.533, 22.343], [3.766, 6.299, 20.453], [2.077, 1.574, 23.525], [9.228, 9.784, 18.966], [2.067, 7.068, 22.146], [8.846, 6.226, 16.465], [4.007, 1.044, 21.454], [0.264, 6.262, 20.464], [5.429, 7.721, 18.032], [2.058, 2.644, 21.756], [5.588, 4.547, 22.84], [3.711, 1.805, 17.907], [0.317, 0.236, 23.37], [5.568, 7.067, 22.14], [3.828, 6.719, 24.083], [9.159, 3.028, 15.972], [0.324, 9.156, 24.671], [3.942, 8.88, 20.195], [7.524, 0.29, 19.451], [7.317, 9.159, 24.671], [8.944, 5.296, 14.644], [2.087, 4.544, 22.841], [0.328, 6.716, 24.089], [7.432, 3.594, 21.235], [7.343, 5.531, 22.342], [0.346, 3.638, 21.309], [4.812, 1.718, 14.913], [2.418, 0.816, 15.795], [5.577, 9.639, 22.811], [5.547, 5.553, 16.534], [7.252, 5.988, 20.322], [7.827, 3.531, 14.293], [9.143, 7.936, 20.12], [5.586, 2.606, 21.731], [2.074, 7.97, 23.951], [2.107, 1.726, 19.924], [0.381, 8.95, 20.586], [0.399, 1.138, 21.617], [9.081, 7.063, 22.145], [9.072, 9.634, 22.825], [2.137, 7.922, 20.192], [0.279, 5.632, 16.612], [2.543, 3.347, 14.954], [7.268, 9.535, 14.528], [3.476, 2.21, 15.965], [9.355, 6.986, 18.384], [5.538, 10.401, 18.708], [5.259, 10.106, 10.628], [9.482, 6.257, 12.747], [0.53, 4.161, 14.996], [6.415, 3.839, 12.628], [9.24, 8.223, 15.878], [1.326, 6.022, 13.732], [10.411, 1.555, 17.855], [7.926, 1.549, 13.747], [4.83, 2.326, 12.603], [3.911, 10.054, 14.327], [4.214, 3.967, 16.861], [7.188, 9.477, 17.12], [2.682, 7.062, 14.339], [0.74, 8.744, 17.095]]}, "structure_after_r2SCAN": {"cell_angstrom": [10.5, 10.5, 30.0], "elements": "Si O Si O O O O Si Si Si O Si Si O O O O O Si O O O Si Si O O Si O O Si Si O Si O O O O O Si O O Si O O O O O Si Si O O O O Si Si O O O O O O Si Si O O O O Si O Si O O O Hf Hf O Hf Hf O Hf Hf O O O O O O O O O Hf Hf Hf O O O O O O O Hf Hf Hf Hf O O O O Hf O O O Hf O O Hf O O O O O Hf O O O O O Hf O O O O Hf O Hf Hf Hf Hf O O O O O Hf O O O W O O Ca Ca Ca O O O O O Ca Ca O O W Ca", "tags": "11111001000011011001110101010110000100111000010100101100000111001011101122211121121121111122211112121112121211111212221211212212111211111211122111111111111111111111", "positions_angstrom": [[6.51, 6.768, 10.024], [6.952, 7.019, 15.77], [1.477, 4.085, 10.835], [3.469, 7.852, 13.127], [7.137, 0.762, 9.767], [4.228, 0.771, 6.276], [3.615, 0.023, 8.63], [0.692, 6.866, 10.238], [8.544, 1.323, 6.392], [1.654, 8.799, 6.896], [7.317, 7.693, 6.373], [6.32, 3.353, 6.428], [9.959, 9.663, 11.562], [7.361, 3.419, 10.107], [10.498, 6.438, 8.817], [7.365, 5.864, 11.139], [10.441, 8.057, 11.16], [3.289, 8.769, 6.727], [4.272, 9.977, 7.245], [8.589, 9.656, 12.385], [1.917, 8.258, 15.326], [0.56, 0.077, 12.33], [1.027, 1.058, 6.107], [6.368, 2.276, 9.503], [3.034, 5.487, 8.293], [5.054, 2.005, 10.346], [7.544, 6.204, 7.015], [2.302, 7.116, 10.144], [8.376, 9.32, 8.256], [7.478, 4.246, 11.503], [9.198, 2.445, 17.565], [3.107, 3.1, 7.402], [0.102, 6.146, 7.237], [7.594, 2.522, 5.843], [7.888, 10.376, 5.976], [1.264, 2.802, 11.821], [9.104, 5.886, 6.708], [1.35, 9.315, 8.437], [5.576, 9.084, 17.462], [9.74, 10.447, 10.163], [0.515, 5.439, 11.1], [2.081, 4.222, 7.937], [1.308, 1.248, 7.712], [0.946, 4.78, 6.93], [2.177, 1.953, 5.329], [3.04, 0.894, 12.615], [8.712, 1.345, 8.036], [7.429, -0.006, 13.311], [7.343, 9.203, 6.976], [6.665, 4.953, 6.435], [8.844, 4.065, 12.359], [1.139, 9.95, 5.849], [5.96, 0.09, 12.644], [3.404, 5.905, 9.844], [8.544, 0.18, 9.16], [5.803, 9.532, 7.368], [6.145, 2.661, 7.906], [0.892, 7.412, 6.587], [7.179, 6.339, 8.594], [6.307, 4.211, 15.24], [1.3, 3.685, 9.273], [1.698, 1.168, 11.843], [2.012, 0.276, 8.824], [4.918, 3.121, 5.591], [2.996, 4.701, 10.901], [10.025, 1.533, 5.747], [1.853, 0.828, 10.27], [7.657, 8.5, 15.763], [4.942, 6.224, 10.002], [3.613, 2.255, 6.102], [6.488, 8.303, 10.327], [3.92, 6.158, 15.411], [2.056, 9.454, 22.838], [9.062, 7.782, 23.968], [0.323, 5.346, 22.36], [1.707, 6.982, 18.472], [9.173, 2.458, 21.832], [0.543, 5.277, 18.627], [9.072, 4.356, 22.865], [3.901, 3.517, 18.894], [5.514, 7.114, 20.012], [7.313, 6.537, 24.096], [5.366, 4.994, 18.771], [7.013, 0.76, 21.455], [5.56, 1.39, 23.542], [9.016, 1.379, 20.144], [7.199, 8.572, 20.177], [7.403, 5.022, 17.433], [2.044, 4.097, 18.868], [4.6, 9.337, 16.277], [3.803, 0.054, 23.375], [7.304, 0.054, 23.386], [5.56, 7.79, 23.961], [5.647, 2.535, 19.669], [3.796, 3.457, 21.216], [7.687, 1.989, 18.088], [1.936, 9.712, 18.852], [3.815, 8.976, 24.678], [9.372, 3.806, 18.573], [9.063, 1.386, 23.558], [0.3, 0.385, 19.619], [7.17, 3.92, 19.135], [3.595, 0.172, 19.468], [3.823, 5.349, 22.358], [3.747, 6.124, 20.471], [2.062, 1.39, 23.54], [9.21, 9.618, 18.993], [2.051, 6.883, 22.161], [8.832, 6.081, 16.499], [3.991, 0.863, 21.47], [0.228, 6.079, 20.478], [5.424, 7.543, 18.034], [2.041, 2.464, 21.782], [5.573, 4.363, 22.855], [3.701, 1.65, 17.926], [0.302, 0.052, 23.385], [5.553, 6.882, 22.156], [3.812, 6.535, 24.099], [9.14, 2.885, 15.983], [0.308, 8.972, 24.686], [3.948, 8.708, 20.205], [7.502, 0.119, 19.465], [7.302, 8.975, 24.686], [8.956, 5.166, 14.66], [2.072, 4.36, 22.856], [0.313, 6.531, 24.105], [7.413, 3.416, 21.255], [7.328, 5.346, 22.358], [0.331, 3.46, 21.324], [4.847, 1.606, 14.931], [2.459, 0.682, 15.78], [5.562, 9.455, 22.826], [5.534, 5.423, 16.58], [7.266, 5.816, 20.34], [7.82, 3.45, 14.3], [9.131, 7.76, 20.149], [5.572, 2.421, 21.753], [2.059, 7.786, 23.966], [2.097, 1.555, 19.942], [0.363, 8.772, 20.612], [0.377, 0.974, 21.639], [9.065, 6.879, 22.16], [9.056, 9.45, 22.84], [2.136, 7.754, 20.218], [0.256, 5.444, 16.637], [2.571, 3.233, 14.999], [7.294, 9.423, 14.52], [3.508, 2.081, 15.994], [9.366, 6.852, 18.38], [5.521, 10.223, 18.689], [5.266, 10.088, 10.626], [9.519, 6.191, 12.81], [0.532, 4.006, 15.007], [6.418, 3.787, 12.62], [9.227, 8.056, 15.843], [1.318, 5.913, 13.771], [10.385, 1.379, 17.865], [7.917, 1.464, 13.742], [4.843, 2.263, 12.642], [3.902, 9.958, 14.327], [4.24, 3.811, 16.908], [7.184, 9.296, 17.112], [2.661, 6.956, 14.407], [0.669, 8.578, 17.173]]}, "run_times": ["melt and quench of 2 cells with the learned potential PET-MAD, 64 runs (164 atoms): 2,000 to 4,723 s each on 4 vCPUs (AMD EPYC, Intel Xeon).", "r²SCAN relaxation, 128 runs (164 atoms): 108 to 701 s each on 16 vCPUs (AMD EPYC, Intel Xeon).", "HSE06 single point, 4 runs (164 atoms): 412 to 460 s each on 16 vCPUs (AMD EPYC)."]}